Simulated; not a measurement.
{"formula": "Ce2Ru2Al", "space_group": "Cmce", "property": "magnetic ground state among collinear orders", "method": {"name": "r²SCAN", "program": "dft", "known_error": "On compounds of Ce, Yb and the actinides in our tests, it told rightly whether a magnet has a net moment or is an antiferromagnet in 29 of 41, and gave moments to 30 of 43 that have no magnetic order."}, "notes": ["The moments are spins alone, and a site's is that within a sphere whose radius is about 0.4 of its atom's shortest bond.", "The polarisation is averaged over about 0.1 eV.", "r²SCAN leaves the 4f electron of trivalent Ce at the Fermi level, which can make an insulator a metal. A partly filled 4f shell has several states in r²SCAN, and a calculation can end in one that is up to 0.1 eV per atom above the lowest."], "caution": "Some of these results are doubtful; see the notes after them.", "structure": {"cell": {"a": 5.882, "b": 10.481, "c": 6.644}, "sites": [["Ce", "8f", 0, 0.1583, 0.4292], ["Ru", "8e", 0.25, 0.378, 0.25], ["Al", "4a", 0, 0, 0]], "relaxed_in": "r²SCAN", "starting_structure": "a calculated one from the Materials Project"}, "values": {"magnetic_order": "ferromagnetic", "kind_of_order_is_decided_in_this_method": false, "net_moment_μB_per_formula_unit": 0.43, "magnetisation_T": 0.049, "site_moments_μB": {"Ce": 0.17, "Ru": -0.03}, "spin_polarisation_at_fermi_level_percent": 2, "list_of_orders": [{"order": "parallel spins", "energy_meV_per_magnetic_atom": 0}, {"order": "no moments", "energy_meV_per_magnetic_atom": 0.4}]}, "ground_state": {"method": "r²SCAN", "program": "dft", "energy_above_hull_meV_per_atom": 67}, "notes_on_the_results": {"notes": ["By their coarse meshes of k-points, the list's energies can be several meV off.", "The magnetic order is undecided, since the lowest states are too close to rank with confidence. One of them has no moments, and the values are for another. DFT often gives a metal weak moments that the real one lacks, so this one's may not be real.", "This is the lowest state found from 12 collinear starts. The list's distances and energies, per Ce, are from rougher runs with fewer k-points, on the structure relaxed from parallel spins. With the full k-points, and relaxed only where that promised a gain, the best other state lies 0.6 meV per Ce higher."]}}